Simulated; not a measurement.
{"material": "amorphous Co₇₅B₁₉C₆", "nominal_atomic_percent": {"B": 19.0, "C": 6.0, "Co": 75.0}, "how_its_cells_were_made": "The learned potential PET-OMat-S 1.0 cooled 4 melts of about 100 atoms (starting temperature 2400 to 2600 K) at 65 to 71 K/ps, with its pressure corrected to DFT's, to 45% of their starting temperature, and then to 300 K in a few ps. VASP, in r²SCAN at one k-point, with collinear spin from a ferromagnetic start, then relaxed each glass's atoms and volume at 0 K. So fast a quench leaves more disorder than a real glass has, and the composition may really crystallise or unmix.", "cell": "Number 2 of 4. One cell's values scatter about the glass's.", "atoms_in_the_cell": {"B": 19, "C": 6, "Co": 75}, "structure": {"method": "A learned potential's quench, relaxed in r²SCAN by VASP.", "cubic_cell_side_angstrom": 9.83, "positions_angstrom": {"B": [[7.58, 0.3, 5.37], [1.25, 0.9, 4.91], [3.71, 4.51, 6.93], [0.18, 8.14, 6.51], [5.01, 9.37, 4.43], [3.71, 1.57, 6.5], [4.8, 0.06, 8.84], [5.89, 6.54, 7.11], [2.1, 6.7, 4.61], [5.18, 3.26, 1.41], [4.32, 7.62, 6.89], [5.11, 7.36, 1.88], [5.41, 5.49, 3.95], [2.71, 4.44, 2.51], [2.06, 4.55, 9.66], [7.0, 2.06, 8.99], [0.94, 1.09, 7.94], [9.65, 2.28, 7.09], [7.67, 4.9, 0.44]], "C": [[1.5, 2.06, 2.0], [7.25, 7.49, 9.5], [0.54, 8.93, 2.77], [7.25, 9.46, 1.59], [0.75, 3.93, 4.74], [5.54, 2.58, 4.16]], "Co": [[8.37, 8.12, 5.07], [3.02, 1.28, 8.45], [7.48, 2.0, 3.99], [7.71, 9.26, 9.55], [7.68, 5.7, 6.17], [5.65, 7.44, 3.72], [0.09, 6.35, 5.24], [9.74, 5.06, 9.47], [8.07, 8.04, 7.45], [5.37, 2.13, 7.65], [6.9, 0.33, 7.4], [3.71, 3.6, 8.77], [2.06, 9.73, 6.68], [5.03, 1.7, 0.11], [3.58, 8.07, 5.0], [1.91, 2.46, 6.4], [5.77, 8.14, 8.35], [2.35, 4.81, 5.36], [6.11, 5.45, 2.08], [9.72, 6.41, 7.59], [1.02, 1.18, 0.35], [9.43, 2.16, 2.53], [3.48, 7.43, 0.78], [9.14, 9.67, 1.55], [3.27, 0.23, 0.79], [4.02, 6.13, 8.23], [0.48, 8.91, 8.43], [3.87, 5.0, 0.86], [6.19, 8.33, 5.87], [8.82, 1.27, 8.68], [9.2, 0.22, 3.92], [5.63, 6.47, 0.13], [8.75, 4.24, 4.13], [5.06, 1.45, 2.65], [1.01, 3.77, 1.39], [1.72, 0.47, 2.85], [7.09, 1.43, 1.22], [1.07, 8.63, 4.8], [2.12, 7.17, 6.68], [8.87, 5.28, 1.93], [3.63, 6.13, 3.21], [5.49, 9.16, 0.83], [8.16, 3.69, 8.15], [6.8, 9.53, 3.44], [1.34, 8.61, 0.79], [3.18, 8.56, 8.57], [4.46, 9.64, 6.86], [9.46, 7.33, 2.94], [1.55, 6.08, 1.32], [0.88, 3.02, 8.7], [2.0, 2.85, 3.69], [2.06, 7.76, 2.87], [9.38, 0.29, 6.42], [9.2, 7.27, 0.15], [4.53, 3.84, 3.15], [7.58, 6.2, 3.86], [7.2, 3.52, 2.32], [3.16, 2.65, 1.3], [8.66, 3.04, 0.48], [3.29, 0.7, 4.7], [6.42, 4.1, 4.89], [4.02, 9.01, 2.74], [7.69, 2.32, 6.38], [9.7, 2.28, 5.01], [5.68, 1.14, 5.3], [6.17, 3.84, 9.66], [1.11, 5.28, 3.41], [7.42, 5.93, 8.52], [7.3, 7.59, 1.68], [9.8, 4.24, 6.49], [1.89, 4.89, 7.68], [4.21, 3.2, 5.53], [1.72, 6.75, 9.04], [4.55, 5.91, 5.68], [5.81, 4.43, 7.25]]}}, "density": {"method": "The volume that VASP's r²SCAN gave after the learned potential's quench.", "known_error": "Against 31 measured amorphous metals it was 3% high on average, and its root-mean-square error in a change was 9%.", "g_per_cm3": 8.21}}